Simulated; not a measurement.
{"material": "Ni(001) on VC(001) (rock salt structure)", "family": "metal films on conducting carbides and nitrides", "design": {"metal": "Ni(001)", "substrate": "VC(001)"}, "interface": "Ni(001) on VC(001) (rock salt structure)", "metal_structure": "fcc", "model": "A clean film on a clean face, at 0 K. It is strained to a common cell with at least six of its atoms to a layer, and never to a smaller one or a multiple of that, even where the two lattices match, so it usually meets the face at many different sites. The work of adhesion is the work to part them, or twice the metal's surface energy if that is less. The contact angle follows from it by the Young–Dupré equation.", "method": "r²SCAN+rVV10 with PAW at 450 eV, in the DFT code. The learned potential PET-MAD searched for the face's reconstruction and the film's placing, and DFT relaxed the lowest that it found, with the ceramic's lower half held and the film's outer layers rigid. There is no dipole correction. Each material's crystal and surface energy, and an insulator's band edges, were calculated once beforehand, and aren't among this design's timed runs.", "check_against_measurements": {"summary": "The work of adhesion was compared with published wetting, mostly read at second hand (Samsonov 1980, Xiao 1996, Nicholas 1998, Frage 2002, and others). Nearly all is of liquid drops, whose works were divided by 0.78, the median ratio of the liquids' measured tensions to the calculated surface energies. Only six pairs on these crystals were scored, too few for a verdict. Changes between Ag, Cu, Co and Ni on TiN were 0.89 J/m² off, against 1.68 for predicting none. The one change of substrate was 2.7 J/m² off, against a single doubtful angle for Co on ZrN, so the least change is supported only for a change of metal. On TiN and TiC, Ag, Cu, Co and Sn came out 0.5 to 1.2 J/m² too high. Pairs that reacted in the laboratory or were disputed were left out, though some are allowed here, such as Co on TiC. The angle was not scored, and the height is unchecked. Those six are all on the rock salt structure. Two that were found later, Cu on Mo₂C and Ag on Ti₂SnC, were missed by 0.1 and 0.2 J/m². The second was calculated to wet fully, so its value is just twice silver's surface energy. The other structures are unchecked, as are films of Sb, Bi and compounds.", "properties": {"work of adhesion": {"bar": "missed, with an error in a change of 1.30 J/m² where at most 0.45 was allowed, on 4 independent changes where 8 were needed", "least_change_taken_as_resolved": "1.5 J/m²"}}}, "warnings": ["The pair was screened for reactions by a potential with no spin, which can miss this metal's."], "work_of_adhesion_J_per_m2": 3.59, "work_to_part_J_per_m2": 3.59, "work_to_part_before_sides_relax_J_per_m2": 4.41, "work_to_part_by_PET_MAD_J_per_m2": 3.24, "contact_angle_degrees": 77, "metal_surface_energy_J_per_m2": 2.91, "ceramic_surface_energy_mean_of_both_faces_J_per_m2": 1.71, "first_layer_above_highest_ceramic_atom_angstrom": 1.05, "first_layer_to_nearest_ceramic_atom": {"Ni–C": {"least_angstrom": 1.93, "mean_angstrom": 2.13}, "Ni–V": {"least_angstrom": 2.37, "mean_angstrom": 2.46}}, "area_angstrom2": 77.1, "film_principal_strains": [-0.0067, -0.0067], "angle_as_laid_between_film_shortest_in_plane_bond_and_face_shortest_repeat_degrees": 33.7, "k_mesh": [3, 3, 1], "structure_relaxed_by_PET_MAD": {"cell_angstrom": [[8.779, 0.0, 0.0], [0.0, 8.779, 0.0], [0.0, 0.0, 24.47]], "elements": ["C", "C", "C", "C", "C", "C", "C", "C", "C", "V", "V", "V", "V", "V", "V", "V", "V", "V", "C", "C", "C", "C", "C", "C", "C", "C", "C", "V", "V", "V", "V", "V", "V", "V", "V", "V", "C", "C", "C", "C", "C", "C", "C", "C", "C", "V", "V", "V", "V", "V", "V", "V", "V", "V", "C", "C", "C", "C", "C", "C", "C", "C", "C", "V", "V", "V", "V", "V", "V", "V", "V", "V", "Ni", "Ni", "Ni", "Ni", "Ni", "Ni", "Ni", "Ni", "Ni", "Ni", "Ni", "Ni", "Ni", "Ni", "Ni", "Ni", "Ni", "Ni", "Ni", "Ni", "Ni", "Ni", "Ni", "Ni", "Ni", "Ni", "Ni", "Ni", "Ni", "Ni", "Ni", "Ni", "Ni", "Ni", "Ni", "Ni", "Ni", "Ni", "Ni", "Ni", "Ni", "Ni", "Ni", "Ni", "Ni", "Ni", "Ni", "Ni", "Ni", "Ni", "Ni", "Ni"], "positions_angstrom": [[1.462, 1.463, 5.5], [1.462, 4.389, 5.5], [1.462, 7.315, 5.5], [4.389, 1.463, 5.5], [4.389, 4.389, 5.5], [4.389, 7.315, 5.5], [7.315, 1.463, 5.5], [7.315, 4.389, 5.5], [7.315, 7.315, 5.5], [8.778, 8.778, 5.676], [8.778, 2.926, 5.676], [8.778, 5.852, 5.676], [2.926, 8.778, 5.676], [2.926, 2.926, 5.676], [2.926, 5.852, 5.676], [5.852, 8.778, 5.676], [5.852, 2.926, 5.676], [5.852, 5.852, 5.676], [0.0, 0.0, 7.616], [0.0, 2.926, 7.616], [0.0, 5.852, 7.616], [2.926, 0.0, 7.616], [2.926, 2.926, 7.616], [2.926, 5.852, 7.616], [5.852, 0.0, 7.616], [5.852, 2.926, 7.616], [5.852, 5.852, 7.616], [1.463, 1.463, 7.616], [1.463, 4.389, 7.616], [1.463, 7.316, 7.616], [4.389, 1.463, 7.616], [4.389, 4.389, 7.616], [4.389, 7.316, 7.616], [7.316, 1.463, 7.616], [7.316, 4.389, 7.616], [7.316, 7.316, 7.616], [1.478, 1.468, 9.699], [1.47, 4.372, 9.699], [1.477, 7.308, 9.667], [4.383, 1.476, 9.7], [4.374, 4.381, 9.7], [4.376, 7.317, 9.667], [7.32, 1.474, 9.667], [7.311, 4.373, 9.667], [7.316, 7.313, 9.664], [0.018, 0.007, 9.649], [0.038, 2.922, 9.676], [0.006, 5.834, 9.648], [2.93, 0.038, 9.677], [2.924, 2.925, 9.574], [2.92, 5.813, 9.676], [5.845, 0.018, 9.647], [5.812, 2.934, 9.676], [5.834, 5.847, 9.646], [8.776, 8.771, 11.816], [8.781, 2.936, 12.011], [8.771, 5.856, 11.819], [2.916, 8.782, 12.011], [2.921, 2.922, 12.661], [2.936, 5.848, 12.01], [5.862, 8.774, 11.819], [5.848, 2.916, 12.01], [5.858, 5.862, 11.822], [1.429, 1.352, 11.664], [1.351, 4.423, 11.665], [1.465, 7.276, 11.615], [4.503, 1.426, 11.664], [4.427, 4.503, 11.666], [4.388, 7.355, 11.616], [7.356, 1.466, 11.615], [7.277, 4.388, 11.616], [7.319, 7.316, 11.614], [14.744, 5.327, 13.669], [9.296, 5.965, 13.667], [7.311, 7.309, 13.962], [12.674, 6.61, 13.792], [10.737, 8.011, 13.795], [8.662, 9.291, 13.664], [6.614, 10.73, 13.795], [14.11, 8.661, 13.667], [11.939, 10.001, 13.644], [10.003, 11.467, 13.647], [8.012, 3.89, 13.794], [13.403, 11.937, 13.642], [11.468, 4.624, 13.643], [6.279, 3.608, 15.49], [9.701, 4.286, 15.494], [7.654, 5.587, 15.507], [13.065, 4.924, 15.495], [11.016, 6.279, 15.49], [9.037, 7.654, 15.506], [6.971, 9.036, 15.507], [14.366, 6.97, 15.507], [12.389, 8.346, 15.491], [10.339, 9.7, 15.494], [8.346, 11.014, 15.49], [13.703, 10.338, 15.495], [11.702, 11.702, 15.475], [14.741, 5.285, 17.237], [9.339, 5.96, 17.237], [7.313, 7.311, 17.237], [12.715, 6.636, 17.237], [10.689, 7.986, 17.237], [8.663, 9.337, 17.237], [6.638, 10.688, 17.237], [14.066, 8.662, 17.237], [12.04, 10.012, 17.237], [10.014, 11.363, 17.237], [7.988, 3.935, 17.237], [13.39, 12.038, 17.237], [11.364, 4.61, 17.237], [6.3, 3.597, 18.97], [9.676, 4.272, 18.97], [7.65, 5.623, 18.97], [13.053, 4.948, 18.97], [11.027, 6.298, 18.97], [9.001, 7.649, 18.97], [6.975, 8.999, 18.97], [14.403, 6.973, 18.97], [12.377, 8.324, 18.97], [10.352, 9.674, 18.97], [8.326, 11.025, 18.97], [13.728, 10.35, 18.97], [11.702, 11.7, 18.97]]}, "structure_relaxed_by_DFT": {"cell_angstrom": [[8.779, 0.0, 0.0], [0.0, 8.779, 0.0], [0.0, 0.0, 24.47]], "elements": ["C", "C", "C", "C", "C", "C", "C", "C", "C", "V", "V", "V", "V", "V", "V", "V", "V", "V", "C", "C", "C", "C", "C", "C", "C", "C", "C", "V", "V", "V", "V", "V", "V", "V", "V", "V", "C", "C", "C", "C", "C", "C", "C", "C", "C", "V", "V", "V", "V", "V", "V", "V", "V", "V", "C", "C", "C", "C", "C", "C", "C", "C", "C", "V", "V", "V", "V", "V", "V", "V", "V", "V", "Ni", "Ni", "Ni", "Ni", "Ni", "Ni", "Ni", "Ni", "Ni", "Ni", "Ni", "Ni", "Ni", "Ni", "Ni", "Ni", "Ni", "Ni", "Ni", "Ni", "Ni", "Ni", "Ni", "Ni", "Ni", "Ni", "Ni", "Ni", "Ni", "Ni", "Ni", "Ni", "Ni", "Ni", "Ni", "Ni", "Ni", "Ni", "Ni", "Ni", "Ni", "Ni", "Ni", "Ni", "Ni", "Ni", "Ni", "Ni", "Ni", "Ni", "Ni", "Ni"], "positions_angstrom": [[1.462, 1.463, 5.5], [1.462, 4.389, 5.5], [1.462, 7.315, 5.5], [4.389, 1.463, 5.5], [4.389, 4.389, 5.5], [4.389, 7.315, 5.5], [7.315, 1.463, 5.5], [7.315, 4.389, 5.5], [7.315, 7.315, 5.5], [8.778, 8.778, 5.676], [8.778, 2.926, 5.676], [8.778, 5.852, 5.676], [2.926, 8.778, 5.676], [2.926, 2.926, 5.676], [2.926, 5.852, 5.676], [5.852, 8.778, 5.676], [5.852, 2.926, 5.676], [5.852, 5.852, 5.676], [0.0, 0.0, 7.616], [0.0, 2.926, 7.616], [0.0, 5.852, 7.616], [2.926, 0.0, 7.616], [2.926, 2.926, 7.616], [2.926, 5.852, 7.616], [5.852, 0.0, 7.616], [5.852, 2.926, 7.616], [5.852, 5.852, 7.616], [1.463, 1.463, 7.616], [1.463, 4.389, 7.616], [1.463, 7.316, 7.616], [4.389, 1.463, 7.616], [4.389, 4.389, 7.616], [4.389, 7.316, 7.616], [7.316, 1.463, 7.616], [7.316, 4.389, 7.616], [7.316, 7.316, 7.616], [1.476, 1.46, 9.711], [1.46, 4.376, 9.711], [1.473, 7.308, 9.677], [4.392, 1.476, 9.71], [4.376, 4.392, 9.711], [4.378, 7.323, 9.676], [7.323, 1.474, 9.677], [7.307, 4.379, 9.676], [7.315, 7.316, 9.681], [0.008, -0.007, 9.627], [0.036, 2.914, 9.644], [-0.007, 5.844, 9.626], [2.938, 0.036, 9.646], [2.926, 2.926, 9.562], [2.914, 5.816, 9.644], [5.859, 0.008, 9.626], [5.816, 2.938, 9.645], [5.844, 5.859, 9.626], [8.778, 8.789, 11.799], [8.791, 2.935, 11.959], [8.788, 5.852, 11.799], [2.917, 8.791, 11.958], [2.926, 2.925, 12.682], [2.935, 5.84, 11.959], [5.842, 8.779, 11.799], [5.839, 2.917, 11.958], [5.852, 5.842, 11.799], [1.436, 1.36, 11.671], [1.36, 4.415, 11.671], [1.474, 7.295, 11.611], [4.492, 1.436, 11.671], [4.415, 4.492, 11.671], [4.377, 7.336, 11.611], [7.336, 1.475, 11.611], [7.294, 4.377, 11.611], [7.315, 7.315, 11.622], [14.756, 5.34, 13.656], [9.289, 5.976, 13.656], [7.315, 7.314, 13.996], [12.685, 6.618, 13.824], [10.724, 8.009, 13.825], [8.653, 9.288, 13.656], [6.62, 10.722, 13.825], [14.12, 8.652, 13.656], [11.939, 9.992, 13.658], [9.993, 11.469, 13.658], [8.011, 3.905, 13.824], [13.417, 11.938, 13.658], [11.47, 4.636, 13.658], [6.289, 3.614, 15.515], [9.702, 4.291, 15.51], [7.657, 5.594, 15.529], [13.071, 4.927, 15.51], [11.015, 6.288, 15.516], [9.035, 7.656, 15.529], [6.974, 9.034, 15.529], [14.374, 6.972, 15.529], [12.394, 8.34, 15.515], [10.338, 9.701, 15.51], [8.342, 11.014, 15.516], [13.707, 10.337, 15.51], [11.705, 11.703, 15.508], [14.743, 5.288, 17.267], [9.341, 5.963, 17.267], [7.315, 7.314, 17.267], [12.718, 6.639, 17.267], [10.692, 7.989, 17.267], [8.666, 9.34, 17.267], [6.64, 10.69, 17.267], [14.068, 8.664, 17.267], [12.042, 10.015, 17.267], [10.016, 11.366, 17.267], [7.99, 3.938, 17.267], [13.393, 12.041, 17.267], [11.367, 4.613, 17.267], [6.302, 3.6, 19.0], [9.679, 4.275, 19.0], [7.653, 5.626, 19.0], [13.055, 4.95, 19.0], [11.029, 6.301, 19.0], [9.004, 7.652, 19.0], [6.978, 9.002, 19.0], [14.406, 6.976, 19.0], [12.38, 8.327, 19.0], [10.354, 9.677, 19.0], [8.328, 11.028, 19.0], [13.73, 10.353, 19.0], [11.705, 11.703, 19.0]]}, "notes_on_the_results": {"warnings": ["The ceramic's highest atom, from which the height is taken, is one C that stands 0.88 Å higher than the top of the bare face. It needn't have risen alone."]}, "run_times": ["search of a film's placings with PET-MAD (124 atoms): 74 s on 16 vCPUs (Intel Xeon).", "r²SCAN+rVV10 relaxation of a slab (124 atoms): 319 s on 60 vCPUs (AMD EPYC).", "r²SCAN+rVV10 relaxation of a slab, 4 runs (52 to 72 atoms): 135 to 1,420 s each on 16 vCPUs (AMD EPYC, Intel Xeon)."]}